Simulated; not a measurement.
{"formula": "BaPt3GeP", "space_group": "Cmcm", "property": "optical response and colour of a metal", "method": {"name": "r²SCAN", "program": "dft", "known_error": "In our tests on 21 metals, its reflectance near 633 nm missed the measured one by 4 percentage points in the median, but by 19 to 28 in copper, TiN and AuAl₂, and in an earlier test by 38 in VN."}, "notes": ["The spectrum is that of independent particles, without local fields or spin–orbit coupling. The free electrons' damping isn't calculated, but taken as 0.1 eV. The transitions between bands are smeared by 0.1 eV, and their lifetimes, which would smooth peaks and dips, are left out.", "A reflectance is a flat surface's at normal incidence, and the colour is that of its mirror reflection in daylight. They and ε are means over polarisations. The film is free-standing and has that mean ε, and the sunlight is AM1.5G. The sphere is far smaller than the wavelength, and a value for a range is a mean over photon energy. The dip is the lowest clear local minimum from 390 to 750 nm, and its place is only rough.", "The lowest plasmon is taken as the first energy at which ε₁ rises through zero with an ε₂ under 2, or under 5 if that zero is sharp. The strongest peak of energy loss can lie far higher. Over 8 eV ε₁ often grazes zero, so the plasmon can be many eV wide, and another zero could have counted. Its energy hasn't been tested against measurement."], "structure": {"cell": {"a": 6.636, "b": 12.642, "c": 6.292}, "sites": [["Ba", "4c", 0, 0.2481, 0.25], ["Pt", "4c", 0, 0.7564, 0.25], ["Pt", "8e", 0.2874, 0, 0], ["Ge", "4c", 0, 0.9479, 0.25], ["P", "4c", 0, 0.5785, 0.25]], "relaxed_in": "r²SCAN", "starting_structure": "a calculated one from the Alexandria database"}, "values": {"unscreened_plasma_energy_of_free_electrons_eV": 3.32, "least_unscreened_plasma_energy_over_polarisations_eV": 2.52, "polarisation_of_plasmon_and_onset": "along c", "lowest_plasmon_eV": 11.76, "interband_onset_eV": null, "reflectance_percent": {"450 nm": 47, "550 nm": 44, "633 nm": 48, "650 nm": 48}, "permittivity_at_633_nm": {"ε1": 5.6, "ε2": 15}, "dip_in_reflectance": {"wavelength_nm": 520, "reflectance_percent": 42}, "interband_ε2": {"0.5 eV": 20, "0.75 eV": 12, "1 eV": 10, "1.25 eV": 16, "1.5 eV": 17, "2 eV": 15, "3 eV": 13, "5 eV": 6.6}, "colour_CIELAB": {"L*": 73, "a*": 4, "b*": -2, "C*": 5}, "sunlight_absorbed_by_an_opaque_piece_percent": 53, "daylight_through_a_10_nm_film_percent": 30, "width_of_hyperbolic_range_eV": 0.0, "absorption_of_a_small_sphere_in_water_um2_per_um3": {"400 to 700 nm": 15, "700 to 1350 nm": 5.6}, "mean_interband_ε2_from_800_to_2500_nm": 14}, "ground_state": {"method": "r²SCAN", "program": "dft", "energy_above_hull_meV_per_atom": 62, "magnetic_order": "none"}, "notes_on_the_results": {"notes": ["The free electrons' plasma energy is 3.32 eV (2.5 along a, 3.5 along b and 3.8 along c). The plasmon is given for light polarised along c, where the crystal conducts best. That polarisation's ε₁ first rises through zero at 1.17 eV, but with an ε₂ of 9.0 that is too damped to count as a plasmon. The lowest zero that is sharp, or has little loss, is the plasmon at 11.76 eV.", "Up to 8 eV, the mean ε₂ of the transitions between bands has a local peak of 17 at 1.4 eV. For light polarised along c, the ε₂ of the transitions between bands is already over 1 at 0.3 eV, the lowest energy that is looked at, so no onset is given. A clear window, in which it stays under 1 just above the plasmon, is looked for only where the plasmon lies under 5 eV.", "At 633 nm, by axis, ε is 12 + 18i along a, −4.4 + 14i along b and 9.1 + 14i along c. Depending on the polarisation, it reflects 47% along a, 55% along b and 43% along c, a contrast of 12 points.", "The absorption of a small sphere of it in water has no strong, clear peak between 0.5 and 5 eV, but rises to 57 μm² per μm³ by 5 eV. The sphere's plasmon needs ε₁ near −3.5 and a small ε₂.", "From 5.76 eV to 8 eV, the highest that is looked at, ε₁ is negative for one polarisation and positive for another, and that is the widest of several such stretches. But to count as hyperbolic it has to be larger in size than ε₂ in both, and no such range is 0.05 eV wide. Within that stretch it comes nearest at 7.80 eV, where ε is −0.58 + 4.8i along a, 1.0 + 5.6i along b and −0.93 + 4.9i along c."]}, "run_times": {"this_property": ["r²SCAN single point with independent-particle optics (12 atoms, 256 k-points, 199 bands, k·p interpolation between the k-points): 4.0 min on 4 vCPUs (AMD EPYC)."]}}